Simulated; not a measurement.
{"formula": "PdS", "space_group": "P4_2/m", "property": "relaxed structure and ground state", "method": {"name": "vdW-DF2", "program": "VASP 6.6.1", "in_general": "The crystal is relaxed with density functional theory in VASP, a plane-wave PAW code, using vdW-DF2, a nonlocal van der Waals functional, with spin. DFT starts from a learned potential's guess (PET-MAD or PET-OMat) where that lies near the starting structure, and from the starting structure too where the guess goes far. A few collinear magnetic orders are tried wherever a moment survives, and the relaxation keeps the starting symmetry unless such an order lowers it. All this is at 0 K, for perfectly ordered crystals, without zero-point energy, spin–orbit coupling or a Hubbard U. VASP gives the energies, forces and stresses, and our own optimiser moves the atoms and the cell, with the stress corrected for the finite cutoff."}, "values": {"volume_Å3_per_atom": 19.54, "density_g_per_cm3": 5.88, "formation_energy_eV_per_atom": -0.393, "band_gap_eV": 0.0, "magnetic_order": "none"}, "structure": {"cell": {"a": 6.74, "c": 6.881}, "sites": [["Pd", "2c", 0, 0.5, 0], ["Pd", "2e", 0, 0, 0.25], ["Pd", "4j", 0.4673, 0.2576, 0], ["S", "8k", 0.192, 0.3086, 0.2283]], "relaxed_in": "vdW-DF2", "starting_structure": "a measured one from the Crystallography Open Database", "before_relaxation": {"space_group": "P4_2/m", "cell": {"a": 6.429, "c": 6.611}, "sites": [["Pd", "2c", 0, 0.5, 0], ["Pd", "2e", 0, 0, 0.25], ["Pd", "4j", 0.4678, 0.2571, 0], ["S", "8k", 0.1936, 0.3075, 0.229]]}}, "measured": ["Measured at an unlisted temperature: a = 6.429 Å and c = 6.611 Å (Brese et al., Acta Crystallographica C, 1985; COD 9013399). The relaxed volume is 14.4% larger. In the measured cell, the relaxed fractional coordinates put every atom within 0.02 Å of its measured place."], "notes_on_the_results": {"notes": ["Relaxed PdS: space group P4_2/m, 16 atoms in the primitive cell, 19.54 Å³ per atom, 5.88 g/cm³", "Neighbours: Pd1 has 4 S at 2.41 Å [PdS₄ square, angles 81 to 99°]. Pd2 has 4 S at 2.45 Å [PdS₄ square]. Pd3 has 4 S (2 at 2.44 and 2 at 2.46 Å) [PdS₄ square, angles 80 to 100°]. S has 4 Pd at 2.41 to 2.46 Å. The shortest Pd–Pd distance is 3.30 Å.", "Formation energy: −0.393 eV per atom, from fcc Pd (space group Fm-3m, ferromagnetic in vdW-DF2, unlike the real metal) and orthorhombic S₈ (space group Fddd).", "Magnetism: no moments. No lower state came from starting with parallel spins.", "Band gap (vdW-DF2): none, or under 0.05 eV, as the valence and conduction bands touch or nearly do. The density of states at the Fermi level, averaged over about 0.1 eV, is 0.04 per eV per atom."]}, "run_times": {"this_calculation": ["VASP, vdW-DF2 single point, 4 runs (16 atoms): from 49 s (3×3×3 k-mesh, spin-polarised, light settings) to 2.2 min (144 k-points) on 32 vCPUs, summing to 5.7 min.", "The learned potential PET-OMat, finite-difference Hessian to precondition DFT's relaxation (16 atoms): 9 s on 4 vCPUs (Intel Xeon).", "VASP, vdW-DF2 relaxation (16 atoms, 96 k-points, 3 steps): 4.3 min on 32 vCPUs (AMD EPYC).", "VASP, vdW-DF2 single point with band energies (16 atoms, 128 k-points, bands at 287 k-points): 11 min on 32 vCPUs (AMD EPYC).", "Together these used 11 vCPU-hours."]}}